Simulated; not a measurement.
{"formula": "KCeGeSe4", "space_group": "P2_1", "property": "effective masses", "method": {"name": "r²SCAN+rVV10 without spin–orbit coupling or phonons, as the bare bands' conductivity masses, averaged over each edge's carriers at 300 K", "program": "The DFT code and BoltzTraP2 26.3.1"}, "notes": ["A carrier's mass is the harmonic mean over directions.", "The distance to the next band is the least at one k-point, among the states within 0.1 eV of the edge.", "A density-of-states mass is that of one band with both spins which would hold as many carriers.", "The moments are held in their order, which a real crystal may have lost at 300 K. Another order, even of nearly the same energy, can halve or double a heavy mass.", "Values are capped at 50 mₑ. A heavier mass is only rough, and the interpolation's noise can make it far too light.", "Coordinates of k are in the reciprocal axes of the conventional cell.", "The remaining notes are on the crystal's structure and ground state.", "r²SCAN leaves the 4f electron of trivalent Ce at the Fermi level, which can make an insulator a metal. A partly filled 4f shell has several states in r²SCAN, and a calculation can end in one that is up to 0.1 eV per atom above the lowest.", "r²SCAN+rVV10 can choose the wrong magnetic order, or give one to a crystal that really has none."], "caution": "Some of these results are doubtful; see the notes after them.", "values": {"electron_mass_mₑ": 5.3, "electron_masses_by_direction_mₑ": {"along b": 2.0, "at 8° from the normal to the bc plane": 22, "at 8° from c": 49}, "electron_density_of_states_mass_mₑ": 5.2, "effective_density_of_conduction_states_at_300_K_per_cm3": 3e+20, "conduction_bottom_at": "zone-boundary point k = (0, 0, 0.5)", "distance_to_the_next_conduction_band_of_its_spin_eV": 0.0, "distance_to_the_conduction_bottom_of_the_other_spin_eV": 0.18, "hole_mass_mₑ": "over 50", "hole_masses_by_direction_mₑ": {"along b": 26, "along a": "over 50", "normal to the ab plane": "over 50"}, "hole_density_of_states_mass_mₑ": 13, "effective_density_of_valence_states_at_300_K_per_cm3": 1.1e+21, "valence_top_at": "zone-boundary point k = (0.5, 0, −0.5)", "distance_to_the_next_valence_band_of_its_spin_eV": 0.0, "distance_to_the_valence_top_of_the_other_spin_eV": 0.96}, "structure": {"cell": {"a": 6.866, "b": 7.031, "c": 8.885, "beta": 107.93}, "sites": [["K", "2a", 0.2461, 0, 0.4381], ["Ce", "2a", 0.2659, 0.0106, 0.9431], ["Ge", "2a", 0.2838, 0.4752, 0.1841], ["Se", "2a", 0.0779, 0.4228, 0.9208], ["Se", "2a", 0.0865, 0.4723, 0.3549], ["Se", "2a", 0.4678, 0.732, 0.7656], ["Se", "2a", 0.4886, 0.75, 0.22]], "relaxed_in": "r²SCAN+rVV10", "starting_structure": "a calculated one from the Materials Project"}, "ground_state": {"method": "r²SCAN+rVV10", "program": "dft", "energy_above_hull_meV_per_atom": 0, "magnetic_order": "ferromagnetic", "kind_of_order_is_decided_in_this_method": false}, "notes_on_the_results": {"notes": ["Holes, whose edge lies at the zone-boundary point k = (0.5, 0, −0.5): 25.8 mₑ along b, 130 along a and 1700 normal to the ab plane, with a harmonic mean of 64. Their density-of-states mass, that of one band with both spins which would hold as many carriers as all their valleys do, is 12.7 mₑ. At the edge's own wavevector, the next band of its spin lies 0.06 eV lower. Among the states within 0.1 eV of the edge, that vertical distance falls to zero. The other spin's edge lies about 0.96 eV lower.", "HSE06 puts the conduction bottom at zone-boundary point k = (0.5, 0, 0), so the electrons' masses may differ from these.", "HSE06 puts the valence top at Γ, so the holes' masses may differ from these.", "The gap of these bands, 0.90 eV, is well under HSE06's, 2.49, so their edges may be other states than the real ones, or have other shapes.", "The conduction band may be cerium's 4f, which r²SCAN misplaces.", "The remaining notes are on the crystal's structure and ground state.", "The magnetic order is undecided, since the lowest states are too close to rank with confidence.", "Beside the open 4f shell of trivalent Ce, the gap in r²SCAN+rVV10 usually opens at the 4f levels, and one of this size was typically a third of HSE06's in our tests."], "on_the_method": {"known_error": "We have no test on magnets or on bands as narrow as its electrons' and holes', whose masses depend strongly on the functional, and whose real carriers often hop as small polarons."}}, "run_times": {"this_property": ["r²SCAN+rVV10 single point with band energies, 6 runs (14 atoms, 96 k-points, spin-polarised): from 8.1 min (bands at 42 k-points) to 13 min (bands at 320 k-points) on 16 vCPUs (AMD EPYC), summing to 62 min.", "BoltzTraP2, band interpolation and Boltzmann transport (14 atoms, 11 bands, 411 irreducible k-points): 6 s on 4 vCPUs (AMD EPYC).", "Together these used 17 vCPU-hours."]}}